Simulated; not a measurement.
{"series": "Guests making the same hops into vacancies of amorphous Ru₅₀Zr₅₀, in which only the guest changes", "guest": "Sn", "host": "amorphous Ru₅₀Zr₅₀", "what": "One Sn atom on a site of Ru or Zr, hopping into a vacancy of that site's element beside it. A real glass needn't diffuse by vacancies, which can close up, above all when it's warm.", "method": "Plane-wave PAW DFT in our DFT code, in neutral cells at the host's own lattice, with a Gaussian smearing of 0.1 eV and no vibrational terms. r²SCAN relaxed the atoms to about 0.025 eV/Å, and ran climbing-image elastic bands to 0.06, at the one k-point (¼, ¼, ¼) and without the program's default test that a top has only one unstable direction. Its energies are single points with a search for lower electronic states, on a shifted 2×2×2 mesh, with a smooth cutoff centred on 510 eV, and are extrapolated to no smearing. PBEsol and RPBE have the same structures, scaled to the host's volume in that functional, with no relaxation or search of their own, so a very low barrier can come out negative. They start from r²SCAN's state, or for a foreign guest from V to Ni afresh, with a moment on it.", "search": "The learned potential PET-MAD-S 1.6 tried 24 random vacancies, each with up to three of its nearest like atoms. 14 stayed open at both ends of a hop with a barrier, and each took its easiest such hop. r²SCAN ran 12 of them for the host's own atom, and these are among those that it confirmed. So they aren't a fair sample of all its sites, and probably favour that atom over a guest. A guest starts from that atom's band. The potential also relaxed three bowed paths for it, and r²SCAN ran the lowest that went another way, if that was about as low. Other neighbours' hops, and the vacancy's way back round the guest, weren't tried.", "definitions": "The substitution energy is that of exchanging a host atom for the guest, with both elements as reservoirs. It and the binding count from any lower state to which the host relaxed once its atom was put back (host_settled_by_eV). A vacancy's formation energy is against its own element too. The binding is positive where the guest makes the vacancy cheaper to form. The barrier is the path's top over its start. The activation over the host's own atom is the guest's barrier, less that atom's on the same hop and less the binding. An element's reference is its crystal, relaxed in each functional: white (β) Sn; hexagonal close-packed Ru; hexagonal close-packed Zr. A rate is (kT/h) exp(−barrier/kT), with that prefactor assumed, for a guest that is already at the start. It ignores the hop back, and so is no rate of diffusion. Neighbours lie within 0.45 Å of the sum of the two covalent radii. Charges and volumes are Bader's, and are null where the program warned of unstable basins at or beside the guest, and for Be, whose charges proved erratic. Moments are Hirshfeld's, and in a host that is otherwise no magnet a small one on the cell alone may be an artefact. atoms_near lists those within 3.6 Å of the guest, by their x, y and z from it in Å. band is at the one k-point, and gives each image's distance of the guest from its start in Å, and its energy in eV. Of the other bands, an unfinished one was usually stopped as too high, so its top is no saddle, and one to no well ends under 0.05 eV below its top. band's_warnings are the program's own codes. estimated_change_at_a_relaxed_volume_eV comes from the pressures and the bulk modulus, and isn't included in any value.", "lab_check": "This missed its check. In 14 cases in glasses of metals alone, changes between guests in the main method's mean activation over the host's own atom were set against those in measured activation energies of diffusion (Hahn et al., 1987; Dörner and Mehrer, 1991; Sharma et al., 1994; Faupel et al., 2003). They were off by a mean of 0.28 eV, or 99% of their measured size, and 3 of the 6 over 0.3 eV had the right sign. No barrier, binding, substitution energy or vacancy's energy was checked by itself.", "known_errors": "Sites differ, and one guest's barriers in one host scatter by a median 60% of their mean. A missed path leaves a barrier too high. Twice as many bowed paths from another seed moved 48 barriers by a mean of 0.000 eV (0.0% of their mean size). Going from the one k-point to the mesh moved 1309 barriers of voids and vacancies by a mean of 0.05 eV (5% of their mean size), and a 3×3×3 mesh then moved 16 voids' barriers by a mean of 0.02 eV (1% of their mean size). VASP's r²SCAN, on the same structures, differed from 23 barriers by a mean of 0.005 eV (0.5% of their mean size). The test of a top's order left 13 voids' barriers unchanged, 12 of them in metallic glasses. Three more, in trial cells of nitrides, gave no comparison, as the repeat found a lower start. No larger cell was tried.", "the_host": {"cells": "3 periodic cells with no surface, chosen from four or five for a low energy and no strong Bragg peak, though so small a cell can be partly ordered or demixed. Learned potentials quenched them from the melt (NEP89, under 1 GPa, at about 7 and 30 K/ps; PET-MAD-S 1.6 at about 50 K/ps). The learned PET-MAD-S 1.6 annealed each briefly and kept whichever of 570 or more local disturbances, swaps of unlike atoms among them, lowered it, and r²SCAN relaxed it to about zero stress. Such a glass can still settle further, and a deposited film can be more porous, less pure or crystalline.", "atoms_in_a_cell": {"Ru": 50, "Zr": 50}, "in_r²SCAN_without_spin": {"density_g_cm3": 8.82, "one_cell's_rough_bulk_modulus_GPa": 170}}, "over_the_hops": {"on_Ru_sites": {"substitution_energy_eV": {"count": 3, "mean": {"r²SCAN": -0.26, "PBEsol": -0.28, "RPBE": -0.08}, "r²SCAN's_range": [-0.81, 0.13], "r²SCAN's_standard_error": 0.28, "methods'_agreement_beyond_0.05_eV": {"on_each_member's_sign": {"agree": 2, "disagree": 1}, "on_each_pair's_order": {"agree": 3, "disagree": 0}}}, "binding_to_the_vacancy_eV": {"count": 3, "mean": {"r²SCAN": 0.09, "PBEsol": 0.08, "RPBE": 0.11}, "r²SCAN's_range": [-0.06, 0.18], "r²SCAN's_standard_error": 0.08, "methods'_agreement_beyond_0.05_eV": {"on_each_member's_sign": {"agree": 2, "disagree": 0, "too_close_to_tell": 1}, "on_each_pair's_order": {"agree": 2, "disagree": 0, "too_close_to_tell": 1}}}, "barrier_eV": {"count": 3, "mean": {"r²SCAN": 0.94, "PBEsol": 0.89, "RPBE": 0.82}, "r²SCAN's_range": [0.54, 1.3], "r²SCAN's_standard_error": 0.22, "methods'_agreement_beyond_0.05_eV": {"on_each_member's_sign": {"agree": 3, "disagree": 0}, "on_each_pair's_order": {"agree": 3, "disagree": 0}}}, "activation_over_the_host's_own_atom_eV": {"count": 3, "mean": {"r²SCAN": -0.15, "PBEsol": -0.21, "RPBE": -0.23}, "r²SCAN's_range": [-0.18, -0.1], "r²SCAN's_standard_error": 0.03, "methods'_agreement_beyond_0.05_eV": {"on_each_member's_sign": {"agree": 3, "disagree": 0}, "on_each_pair's_order": {"agree": 0, "disagree": 0, "too_close_to_tell": 3}}}}, "on_Zr_sites": {"substitution_energy_eV": {"count": 1, "mean": {"r²SCAN": 0.56, "PBEsol": 0.55, "RPBE": 0.63}, "methods'_agreement_beyond_0.05_eV": {"on_each_member's_sign": {"agree": 1, "disagree": 0}}}, "binding_to_the_vacancy_eV": {"count": 1, "mean": {"r²SCAN": 0.2, "PBEsol": 0.23, "RPBE": 0.19}, "methods'_agreement_beyond_0.05_eV": {"on_each_member's_sign": {"agree": 1, "disagree": 0}}}, "barrier_eV": {"count": 1, "mean": {"r²SCAN": 0.31, "PBEsol": 0.36, "RPBE": 0.29}, "methods'_agreement_beyond_0.05_eV": {"on_each_member's_sign": {"agree": 1, "disagree": 0}}}, "activation_over_the_host's_own_atom_eV": {"count": 1, "mean": {"r²SCAN": -0.24, "PBEsol": -0.18, "RPBE": -0.23}, "methods'_agreement_beyond_0.05_eV": {"on_each_member's_sign": {"agree": 1, "disagree": 0}}}}}, "hops": [{"hop": 1, "cell": 1, "between_sites_of": "Ru", "barrier_eV": {"r²SCAN": 0.54, "PBEsol": 0.53, "RPBE": 0.47}, "end_over_start_eV": {"r²SCAN": 0.39, "PBEsol": 0.4, "RPBE": 0.39}, "substitution_energy_eV": {"r²SCAN": -0.81, "PBEsol": -0.81, "RPBE": -0.58}, "binding_to_the_vacancy_eV": {"r²SCAN": 0.18, "PBEsol": 0.22, "RPBE": 0.23}, "activation_over_the_host's_own_atom_eV": {"r²SCAN": -0.17, "PBEsol": -0.26, "RPBE": -0.26}, "barrier_of_the_host's_own_atom_eV": {"r²SCAN": 0.53, "PBEsol": 0.56, "RPBE": 0.5}, "vacancy's_formation_energy_with_no_guest_eV": {"r²SCAN": 1.42, "PBEsol": 1.46, "RPBE": 1.37}, "log10_of_the_hop's_rate_per_s": {"100 °C": {"r²SCAN": 5.6, "PBEsol": 5.8, "RPBE": 6.5, "spread": 0.9}, "400 °C": {"r²SCAN": 9.1, "PBEsol": 9.2, "RPBE": 9.6, "spread": 0.5}}, "in_r²SCAN": {"with_no_vacancy": {"distance_from_the_site_Å": 0.4, "neighbours": {"Ru": {"count": 4, "shortest_Å": 2.69, "mean_Å": 2.73}, "Zr": {"count": 7, "shortest_Å": 3.01, "mean_Å": 3.18}}, "charge_e": -0.37, "volume_Å³": 22.6, "moment_μB": 0.0}, "at_the_start": {"neighbours": {"Ru": {"count": 3, "shortest_Å": 2.68, "mean_Å": 2.78}, "Zr": {"count": 6, "shortest_Å": 2.95, "mean_Å": 3.09}}, "volume_Å³": 26.5, "moment_μB": 0.0, "atoms_near": "Ru 1.62 -1.38 1.62; Ru -2.14 1.78 -0.50; Ru -2.74 -0.77 0.09; Zr 0.60 2.82 -0.64; Zr -1.15 -2.16 1.84; Zr -1.61 -0.13 -2.61; Zr -0.84 -2.73 -1.25; Zr 1.25 1.55 2.40; Zr 2.34 -1.95 -1.00"}, "at_the_top": {"neighbours": {"Ru": {"count": 2, "shortest_Å": 2.69, "mean_Å": 2.93}, "Zr": {"count": 7, "shortest_Å": 2.87, "mean_Å": 3.13}}, "charge_e": -0.89, "volume_Å³": 27.9, "moment_μB": 0.0, "atoms_near": "Ru 0.37 -1.66 2.08; Zr -0.95 2.70 -0.16; Zr 1.28 -2.49 -0.65; Zr 0.37 0.01 -2.98; Zr -0.31 1.20 2.75; Ru 1.21 2.49 -1.56; Zr -2.68 -0.43 -1.95; Zr 2.62 0.04 2.16; Zr 3.16 0.08 -1.26"}, "moving_most_across_the_top": "the guest", "at_the_end": {"neighbours": {"Ru": {"count": 4, "shortest_Å": 2.75, "mean_Å": 2.91}, "Zr": {"count": 7, "shortest_Å": 2.95, "mean_Å": 3.03}}, "charge_e": -0.96, "volume_Å³": 25.3, "moment_μB": 0.0}, "jump_Å": 2.27, "neighbours_left_behind": 4, "other_atoms_that_moved_over_1_Å": ["Zr 1.2"], "band": [[0.0, 0.0], [0.2, 0.05], [0.4, 0.2], [1.0, 0.64], [1.4], [1.7, 0.68], [1.9, 0.6], [2.0, 0.55], [2.1, 0.5], [2.3, 0.47]], "moved_with_spin": false, "rise_in_the_cell's_pressure_from_start_to_top_GPa": -0.02, "estimated_change_at_a_relaxed_volume_eV": {"barrier": 0.0}}, "notes_on_the_results": {"doubts": ["At the end, a host atom lies over 1 Å from its place in the hop of the host's own atom."]}}, {"hop": 2, "cell": 1, "between_sites_of": "Ru", "barrier_eV": {"r²SCAN": 0.99, "PBEsol": 0.92, "RPBE": 0.86}, "end_over_start_eV": {"r²SCAN": 0.85, "PBEsol": 0.75, "RPBE": 0.74}, "substitution_energy_eV": {"r²SCAN": -0.1, "PBEsol": -0.12, "RPBE": 0.07}, "binding_to_the_vacancy_eV": {"r²SCAN": 0.16, "PBEsol": 0.11, "RPBE": 0.12}, "activation_over_the_host's_own_atom_eV": {"r²SCAN": -0.18, "PBEsol": -0.2, "RPBE": -0.22}, "barrier_of_the_host's_own_atom_eV": {"r²SCAN": 1.02, "PBEsol": 1.01}, "vacancy's_formation_energy_with_no_guest_eV": {"r²SCAN": 0.53, "PBEsol": 0.53, "RPBE": 0.5}, "log10_of_the_hop's_rate_per_s": {"100 °C": {"r²SCAN": -0.5, "PBEsol": 0.4, "RPBE": 1.3, "spread": 1.8}, "400 °C": {"r²SCAN": 5.7, "PBEsol": 6.2, "RPBE": 6.7, "spread": 1.0}}, "in_r²SCAN": {"with_no_vacancy": {"distance_from_the_site_Å": 0.2, "neighbours": {"Ru": {"count": 3, "shortest_Å": 2.69, "mean_Å": 2.77}, "Zr": {"count": 7, "shortest_Å": 2.87, "mean_Å": 2.97}}, "charge_e": -0.8, "volume_Å³": 23.4, "moment_μB": 0.0}, "at_the_start": {"neighbours": {"Ru": {"count": 2, "shortest_Å": 2.84, "mean_Å": 2.85}, "Zr": {"count": 7, "shortest_Å": 2.89, "mean_Å": 2.97}}, "charge_e": -1.14, "volume_Å³": 27.8, "moment_μB": 0.0, "atoms_near": "Ru 0.68 1.91 2.00; Ru 2.19 -1.80 -0.31; Zr 2.20 1.87 -0.13; Zr -0.57 -2.77 0.72; Zr 1.25 -0.81 -2.54; Zr -1.51 0.06 2.55; Zr -2.65 -0.62 -1.28; Zr -1.64 2.53 -0.13; Zr 1.93 -0.89 2.15"}, "at_the_top": {"neighbours": {"Ru": {"count": 2, "shortest_Å": 3.06, "mean_Å": 3.08}, "Zr": {"count": 7, "shortest_Å": 2.79, "mean_Å": 3.08}}, "charge_e": -1.1, "volume_Å³": 29.2, "moment_μB": 0.0, "atoms_near": "Zr -1.84 1.80 1.08; Zr 2.63 0.58 0.93; Zr 1.52 -2.06 -1.44; Zr -2.48 -1.63 -0.34; Ru 0.93 2.87 0.54; Ru 0.85 0.86 2.84; Zr 1.99 1.18 -2.17; Zr -1.15 0.06 -3.04; Ru -3.22 0.84 -0.99; Zr -1.26 -0.81 3.24"}, "moving_most_across_the_top": "the guest", "at_the_end": {"neighbours": {"Ru": {"count": 2, "shortest_Å": 2.86, "mean_Å": 3.04}, "Zr": {"count": 7, "shortest_Å": 2.8, "mean_Å": 2.96}}, "charge_e": -1.18, "volume_Å³": 28.5, "moment_μB": 0.0}, "jump_Å": 2.19, "neighbours_left_behind": 5, "other_atoms_that_moved_over_1_Å": [], "band": [[0.0, 0.0], [0.2, 0.09], [0.5, 0.49], [1.1, 0.89], [1.5, 0.93], [1.9, 0.86], [2.2, 0.77]], "moved_with_spin": false, "rise_in_the_cell's_pressure_from_start_to_top_GPa": 0.01, "estimated_change_at_a_relaxed_volume_eV": {"barrier": 0.0}}}, {"hop": 3, "cell": 2, "between_sites_of": "Zr", "barrier_eV": {"r²SCAN": 0.31, "PBEsol": 0.36, "RPBE": 0.29}, "end_over_start_eV": {"r²SCAN": 0.02, "PBEsol": 0.07, "RPBE": 0.04}, "substitution_energy_eV": {"r²SCAN": 0.56, "PBEsol": 0.55, "RPBE": 0.63}, "binding_to_the_vacancy_eV": {"r²SCAN": 0.2, "PBEsol": 0.23, "RPBE": 0.19}, "activation_over_the_host's_own_atom_eV": {"r²SCAN": -0.24, "PBEsol": -0.18, "RPBE": -0.23}, "barrier_of_the_host's_own_atom_eV": {"r²SCAN": 0.35, "PBEsol": 0.32, "RPBE": 0.33}, "vacancy's_formation_energy_with_no_guest_eV": {"r²SCAN": 3.12, "PBEsol": 3.28, "RPBE": 2.94}, "log10_of_the_hop's_rate_per_s": {"100 °C": {"r²SCAN": 8.7, "PBEsol": 8.0, "RPBE": 9.0, "spread": 1.0}, "400 °C": {"r²SCAN": 10.8, "PBEsol": 10.4, "RPBE": 11.0, "spread": 0.6}}, "in_r²SCAN": {"with_no_vacancy": {"distance_from_the_site_Å": 0.1, "neighbours": {"Ru": {"count": 7, "shortest_Å": 2.72, "mean_Å": 2.92}, "Zr": {"count": 6, "shortest_Å": 3.06, "mean_Å": 3.24}}, "charge_e": 0.0, "volume_Å³": 20.5, "moment_μB": 0.0}, "at_the_start": {"neighbours": {"Ru": {"count": 7, "shortest_Å": 2.71, "mean_Å": 2.9}, "Zr": {"count": 5, "shortest_Å": 3.1, "mean_Å": 3.22}}, "charge_e": 0.08, "volume_Å³": 20.9, "moment_μB": 0.0, "atoms_near": "Ru -2.67 -0.26 -0.34; Ru 0.72 -1.89 -1.88; Ru -1.52 2.33 0.24; Ru 1.88 0.00 2.14; Ru 2.78 1.01 -0.16; Ru 1.58 0.98 -2.47; Zr 0.68 2.47 1.74; Ru 0.17 -2.14 2.30; Zr 2.36 -2.04 0.55; Zr -1.82 1.09 -2.45; Zr -1.41 -2.95 0.22; Zr 0.47 3.00 -1.41"}, "at_the_top": {"neighbours": {"Ru": {"count": 5, "shortest_Å": 2.63, "mean_Å": 2.76}, "Zr": {"count": 4, "shortest_Å": 3.0, "mean_Å": 3.26}}, "charge_e": 0.13, "volume_Å³": 21.7, "moment_μB": 0.0, "atoms_near": "Ru -2.21 -0.23 -1.40; Ru 0.81 -2.18 1.35; Ru -0.92 2.42 -0.78; Ru 2.56 0.09 1.17; Ru 0.53 0.11 2.93; Zr 1.36 2.58 0.71; Zr -0.80 -2.92 -0.75; Zr -1.38 1.86 2.49; Zr 2.89 -1.96 -0.43; Ru 1.27 -1.82 -2.79"}, "moving_most_across_the_top": "the guest", "at_the_end": {"neighbours": {"Ru": {"count": 7, "shortest_Å": 2.64, "mean_Å": 2.84}, "Zr": {"count": 4, "shortest_Å": 3.03, "mean_Å": 3.21}}, "charge_e": 0.13, "volume_Å³": 20.4, "moment_μB": 0.0}, "jump_Å": 2.2, "neighbours_left_behind": 7, "other_atoms_that_moved_over_1_Å": [], "band": [[0.0, 0.0], [0.3, 0.05], [0.8, 0.22], [1.1, 0.25], [1.6, 0.19], [2.0, 0.08], [2.2, 0.05]], "moved_with_spin": false, "rise_in_the_cell's_pressure_from_start_to_top_GPa": 0.22, "estimated_change_at_a_relaxed_volume_eV": {"barrier": 0.02}}}, {"hop": 4, "cell": 3, "between_sites_of": "Ru", "barrier_eV": {"r²SCAN": 1.3, "PBEsol": 1.23, "RPBE": 1.13}, "end_over_start_eV": {"r²SCAN": 0.75, "PBEsol": 0.8, "RPBE": 0.67}, "substitution_energy_eV": {"r²SCAN": 0.13, "PBEsol": 0.09, "RPBE": 0.27}, "binding_to_the_vacancy_eV": {"r²SCAN": -0.06, "PBEsol": -0.09, "RPBE": -0.03}, "activation_over_the_host's_own_atom_eV": {"r²SCAN": -0.1, "PBEsol": -0.18, "RPBE": -0.22}, "barrier_of_the_host's_own_atom_eV": {"r²SCAN": 1.46, "PBEsol": 1.49, "RPBE": 1.38}, "vacancy's_formation_energy_with_no_guest_eV": {"PBEsol": 0.85, "RPBE": 0.92}, "log10_of_the_hop's_rate_per_s": {"100 °C": {"r²SCAN": -4.7, "PBEsol": -3.7, "RPBE": -2.4, "spread": 2.3}, "400 °C": {"r²SCAN": 3.4, "PBEsol": 4.0, "RPBE": 4.7, "spread": 1.3}}, "in_r²SCAN": {"with_no_vacancy": {"distance_from_the_site_Å": 0.2, "neighbours": {"Ru": {"count": 3, "shortest_Å": 2.76, "mean_Å": 2.78}, "Zr": {"count": 8, "shortest_Å": 2.85, "mean_Å": 3.0}}, "charge_e": -0.98, "volume_Å³": 23.7, "moment_μB": 0.0}, "at_the_start": {"neighbours": {"Ru": {"count": 2, "shortest_Å": 2.74, "mean_Å": 2.78}, "Zr": {"count": 8, "shortest_Å": 2.86, "mean_Å": 2.99}}, "charge_e": -1.38, "volume_Å³": 27.2, "moment_μB": 0.0, "atoms_near": "Ru 0.39 2.65 0.60; Ru -2.18 1.74 0.40; Zr 2.17 0.86 1.66; Zr -2.42 -1.04 1.14; Zr -2.07 0.14 -2.05; Zr 0.72 -2.08 1.91; Zr 0.65 2.10 -1.95; Zr 2.55 -0.75 -1.51; Zr -0.61 -2.76 -1.39; Zr -0.66 0.71 3.05"}, "at_the_top": {"neighbours": {"Zr": {"count": 8, "shortest_Å": 2.75, "mean_Å": 3.11}}, "charge_e": -1.28, "volume_Å³": 30.4, "moment_μB": 0.0, "atoms_near": "Zr -1.68 -2.17 -0.18; Zr 2.78 0.39 -0.33; Zr 0.02 2.93 -0.62; Zr -2.76 1.01 -0.67; Zr 1.19 1.64 2.29; Zr 0.23 -1.16 3.17; Zr -1.25 -0.63 -3.08; Ru 2.69 -1.48 1.58; Zr -2.65 -0.05 2.29; Ru 0.85 -3.36 -0.67"}, "moving_most_across_the_top": "the guest", "at_the_end": {"neighbours": {"Ru": {"count": 1, "shortest_Å": 2.65, "mean_Å": 2.65}, "Zr": {"count": 7, "shortest_Å": 2.86, "mean_Å": 2.98}}, "charge_e": -1.4, "volume_Å³": 30.3, "moment_μB": 0.0}, "jump_Å": 2.84, "neighbours_left_behind": 6, "other_atoms_that_moved_over_1_Å": [], "band": [[0.0, 0.0], [0.0, 0.02], [0.1, 0.2], [0.2, 0.38], [0.6, 0.81], [1.2, 1.19], [1.7, 1.28], [2.3, 1.1], [2.6], [2.8, 0.84], [2.8]], "moved_with_spin": false, "rise_in_the_cell's_pressure_from_start_to_top_GPa": 0.03, "estimated_change_at_a_relaxed_volume_eV": {"barrier": 0.0}}}], "run_times": ["r²SCAN relaxations and elastic bands in our DFT code, for a hop into a vacancy, 5 runs (99 atoms): 28 to 55 s each on one H100.", "searches for lower electronic states, and single points in r²SCAN, PBEsol and RPBE, in our DFT code, 6 runs (99 to 100 atoms): 42 to 120 s each on one H200.", "a search for paths on the learned potential PET-MAD-S 1.6, 4 runs (99 atoms): 484 to 644 s each on 4 vCPUs (AMD EPYC).", "searches for lower electronic states, and single points in r²SCAN, PBEsol and RPBE, in our DFT code, 9 runs (99 to 100 atoms): 37 to 126 s each on one H100.", "r²SCAN relaxations in our DFT code, of a guest on the host's site, 4 runs (100 atoms): 203 to 980 s each on 8 vCPUs (Intel Xeon).", "r²SCAN relaxations and elastic bands in our DFT code, for a hop into a vacancy, 3 runs (99 atoms): 30 to 33 s each on one H200.", "r²SCAN relaxation of an element's crystal in our DFT code, 3 runs (2 atoms): 12 to 33 s each on 8 vCPUs (AMD EPYC).", "PBEsol relaxation of an element's crystal in our DFT code, 3 runs (2 atoms): 8 to 26 s each on 8 vCPUs (AMD EPYC).", "RPBE relaxation of an element's crystal in our DFT code, 3 runs (2 atoms): 8 to 28 s each on 8 vCPUs (AMD EPYC)."]}